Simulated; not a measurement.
{"formula": "FePd2Pt3", "space_group": "Cmmm", "property": "plasma frequency and Fermi velocity", "method": {"name": "r²SCAN", "program": "The DFT code and BoltzTraP2 26.3.1", "known_error": "In our tests on 28 metals, its plasma frequencies missed the measured ones by 13% in the median and were mostly too high, most of all in the magnets Fe and FeSn, at 1.7 and 2.6 times the measured."}, "notes": ["BoltzTraP2 interpolated the bands from 3474 irreducible k-points. The sums over the Fermi surface are at 300 K, without spin–orbit coupling. The plasma frequency is Drude's, unscreened. All electrons are taken to have one mean free path λ, which isn't calculated. Correlations that make electrons heavier are left out.", "These are the figures of the magnetic order that is given, and can change much with that order.", "The remaining notes are on the crystal's structure and ground state.", "r²SCAN can give a metal moments that are too large, or that the real one lacks, and can choose the wrong order."], "values": {"plasma_frequency_eV": 5.6, "rms_fermi_velocity_1e5_m_per_s": 5.27, "resistivity_times_mean_free_path_1e-16_ohm_m2": 9.64, "lowest_plasma_frequency_eV": 4.58, "highest_plasma_frequency_eV": 6.26, "resistivity_times_mean_free_path_along_best_axis_1e-16_ohm_m2": 7.81, "resistivity_times_mean_free_path_along_worst_axis_1e-16_ohm_m2": 13.8, "spin_polarisation_of_current_percent": 29}, "structure": {"cell": {"a": 3.904, "b": 11.79, "c": 7.694}, "sites": [["Fe", "4i", 0, 0.3395, 0], ["Pd", "2a", 0, 0, 0], ["Pd", "2d", 0, 0, 0.5], ["Pd", "4j", 0, 0.3312, 0.5], ["Pt", "4l", 0, 0.5, 0.2456], ["Pt", "8n", 0, 0.1698, 0.233]], "relaxed_in": "r²SCAN", "starting_structure": "a calculated one from the Alexandria database"}, "ground_state": {"method": "r²SCAN", "program": "dft", "energy_above_hull_meV_per_atom": 0, "magnetic_order": "ferromagnetic"}, "notes_on_the_results": {"notes": ["The plasma frequency is 6.26 eV along a, 5.82 along b and 4.58 along c, with a root mean square of 5.60.", "The resistivity times λ is 7.81 × 10⁻¹⁶ Ω m² along a, 9.01 along b and 13.8 along c, with a harmonic mean of 9.64.", "The mean plasma frequency is 4.49 eV for the majority spin and 3.34 eV for the minority spin, which add in squares. In these sums the two spins have 0.24 and 0.40 states per eV and atom, with root-mean-square velocities of 6.96 and 3.95 × 10⁵ m/s. With one relaxation time, the current's spin polarisation is 29%, in favour of the majority spin."]}, "run_times": {"this_property": ["r²SCAN single point with band energies, 23 runs (12 atoms, 600 k-points, spin-polarised): from 26 s (bands at 81 k-points) to 73 s (bands at 320 k-points) on 16 vCPUs, summing to 17 min.", "BoltzTraP2, band interpolation and Boltzmann transport, 4 runs (12 atoms): from 19 s (20 bands, 81 irreducible k-points) to 29 s (19 bands, 1,326 irreducible k-points) on 4 vCPUs (Intel Xeon), summing to 94 s.", "BoltzTraP2, band interpolation and Boltzmann transport (12 atoms, 20 bands, 3,474 irreducible k-points): 57 s on 32 vCPUs (AMD EPYC).", "Together these used 5.3 vCPU-hours."]}}